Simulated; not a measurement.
{"fragment": "N2H4", "formula": "H4N2", "covered_by": "F*, 12 in the cell, or 11.6 a nm²", "face": "Ir(111)", "about": "Part of a network of reactions for the thermal atomic layer deposition of Ir on itself. The slab was cut from the crystal at rev-vdW-DF2's lattice (a = 3.859 Å), and is 11.1 Å thick, with its lowest 67% of atoms held. In rev-vdW-DF2's tests of this slab with Cl, CO and an adatom, a finer k-mesh than the energies' moved an energy of adsorption by up to 0.02 eV (1.0%), a wider cell (where the site was the same) by 0.05 eV (2.3%), and more held layers by 0.06 eV (2.9%), where the percentages are of those energies' mean size.", "method": "Plane-wave PAW DFT in our DFT code. rev-vdW-DF2 made the structures and vibrations, from starts that learned potentials proposed, and r²SCAN+rVV10, optB88-vdW and RPBE are single points on those structures. optB88-vdW is close kin to rev-vdW-DF2, so their agreement shows little. RPBE has no dispersion, so it binds large fragments too weakly, to the slab and to each other. A star marks what is adsorbed. Energies are electronic, with no zero-point energy unless they say so. PET-MAD ran with D3 dispersion. The slab is Ir96, with its lowest 64 atoms held, in a cell of 1.03 nm² by 27.5 Å, with a dipole correction. Its k-mesh is 2×2 shifted for structures and 3×3 shifted for energies, which are extrapolated from a Gaussian smearing of 0.2 eV. Each energy had a search for lower electronic states. rev-vdW-DF2's also tested for a magnet, and the other methods have spin only where it found one. In a bond or a structure the slab's atoms are marked (s) and the layer's (l), and z is from the slab's highest atom under the layer alone. Atoms count as bonded within 1.22 times the sum of their covalent radii plus 0.1 Å, and hollows of different stacking aren't told apart. Wavenumbers are with the slab held still, so by the reduced mass the stretch of a bond to one of its atoms is too low, by up to about half where that atom is much the lighter. The layer is held still too, so the stretch of a heavy atom's bond to one of its light atoms can be several times too low. The layer's copies are spectators, and whatever the equation names is added to them. Every structure has that same count, which stay whole on the slab but are arranged anew, and its energy is taken against the layer alone, as its own search arranged it, which needn't be the lowest way. What is added can squeeze the spectators into the rest of a small cell, which can cost more than on a wide face at this coverage. Only a metal atom that is added, bare or in a complex, may bond to spectators, and not if one of its ligands is their like. Any other bond to one counts as another species, and so as another step. Whether such a layer would form, or last at a process's temperature, isn't tested here.", "the_layer_alone_in_rev-vdW-DF2": {"copies_by_their_bonds": {"F to 1 Ir": 12}}, "known_errors": ["Against 9 binding energies of H, O and small molecules on Ru, Rh and Ir, derived from measurements, the mean absolute error was 0.33 eV (29% of the mean size) in rev-vdW-DF2, 0.49 (43%) in r²SCAN+rVV10, 0.33 (29%) in optB88-vdW and 0.29 (25%) in RPBE. In rev-vdW-DF2, all of them were too strong. RPBE's error is mostly that of NH₃ and two alkanes, which it binds too weakly or not at all. In rev-vdW-DF2, 7 differences between them of over 0.2 eV (0.61 on average) were 25% off, and 100% had the right sign. So rev-vdW-DF2 missed our pass mark (0.2 eV and 25%, with differences under 50% off and 85% right in sign). Trends between faces are barely tested. No measured case had a halogen, a precursor or a large ligand, or was on Mo or a compound.", "That check is of clean faces. Among spectators only two values were checked, water's binding among O on Ru and CO's barrier to burning among O on Rh (with 0.44 of a layer, against the measured 0.5), and the mean absolute error was 0.18 eV (20% of the mean size) in rev-vdW-DF2, 0.33 (37%) in r²SCAN+rVV10, 0.18 (21%) in optB88-vdW and 0.27 (30%) in RPBE. These are too few for a pass.", "A lower arrangement may exist. A fragment that is no step's reactant has seldom had such a start.", "Of 161 random states and tops on covered faces, a search twice as long from another seed found one lower by over 0.1 eV for 29 (18%), by 1.12 eV at most, and only a higher one for 25. It found one for 1 of the 2 that had none.", "In 14 random cases with no spin in the narrower cells, VASP's r²SCAN+rVV10 gave the saddles' heights over their two ends within 0.008 eV of this program's on average (1.0% of their mean size), and 0.04 eV at worst."], "search": "The learned potential PET-MAD relaxed 72 starts, and then 32 changes to the lowest. Another learned potential relaxed the lowest again. DFT relaxed 4 of the proposed structures.", "reaction": "N2H4(g) → N2H4*", "its_energy_eV": {"covered": {"rev-vdW-DF2": -4.21, "r²SCAN+rVV10": -4.68, "optB88-vdW": -4.21, "RPBE": -2.93, "range": "1.75 eV, 44% of their mean size (0.47 eV without RPBE)", "signs": "agree"}, "clean": {"rev-vdW-DF2": -1.73, "r²SCAN+rVV10": -1.99, "optB88-vdW": -1.65, "RPBE": -0.74}}, "rise_from_the_clean_face_eV": {"rev-vdW-DF2": -2.48, "r²SCAN+rVV10": -2.69, "optB88-vdW": -2.57, "RPBE": -2.19, "range": "0.50 eV, 20% of their mean size (0.21 eV without RPBE)", "signs": "agree"}, "in_rev-vdW-DF2": {"bonded": "N to 1 Ir (×2)", "bonded_on_the_clean_face": "N to 1 Ir (×2)", "bonds_to_the_slab_Å": {"N1–Ir(s)": [2.13], "N4–Ir(s)": [2.11]}, "own_bonds_Å": {"N1–H2": 1.03, "N1–H3": 1.04, "N1–N4": 1.48, "N4–H5": 1.04, "N4–H6": 1.04}, "bader_charge_e": 0.6, "bader_charges_e": {"N1": -0.66, "H2": 0.47, "H3": 0.49, "N4": -0.67, "H5": 0.48, "H6": 0.49}, "work_function_eV": {"the_layer_alone": 8.29, "with_it": 7.07}, "wavenumbers_cm-1": "225 269 281 412 558 714 783 852 1138 1179 1195 1320 1443 1484 3178 3196 3268 3339", "to_the_nearest_spectators_Å": ["H3–F(l) 1.96", "H2–F(l) 1.99", "H6–F(l) 2.12"], "structure_Å": "N1 0.00 0.00 2.04; H2 0.88 0.13 2.55; H3 -0.62 -0.73 2.45; N4 -0.71 1.29 2.02; H5 -0.12 2.02 2.47; H6 -1.65 1.19 2.45; Ir(s) 0.38 -0.50 0.00; Ir(s) -0.96 1.79 -0.02; F(l) -2.50 -0.58 1.92; F(l) 1.86 1.76 1.94; F(l) -3.61 1.78 1.92"}, "run_times": ["a search for a fragment's layers with the learned potential PET-MAD (118 atoms): 2,085 s on 16 vCPUs (AMD EPYC).", "anneals by molecular dynamics, and relaxations with a learned potential, and not DFT (108 atoms): 127 s on one shared H100.", "relaxations with a learned potential, and not DFT, 2 runs (108 to 114 atoms): 1 s each on one shared H100.", "rev-vdW-DF2 relaxation of a slab in our DFT code, 8 runs (108 to 114 atoms): 71 to 365 s each on 16 vCPUs (AMD EPYC, Intel Xeon).", "rev-vdW-DF2 single point on a slab in our DFT code, with a search for lower electronic states, 3 runs (108 to 114 atoms): 63 to 712 s each on 16 vCPUs (AMD EPYC, Intel Xeon).", "a search for a fragment's poses with the learned potential PET-MAD (102 atoms): 273 s on 16 vCPUs (AMD EPYC).", "a search for a fragment's poses among spectators with the learned potential PET-MAD (114 atoms): 357 s on 16 vCPUs (AMD EPYC).", "r²SCAN+rVV10 single point on a slab in our DFT code, with a search for lower electronic states, 2 runs (108 to 114 atoms): 305 to 780 s each on 16 vCPUs (AMD EPYC, Intel Xeon).", "optB88-vdW single point on a slab in our DFT code, with a search for lower electronic states, 2 runs (108 to 114 atoms): 67 to 133 s each on 16 vCPUs (AMD EPYC, Intel Xeon).", "RPBE single point on a slab in our DFT code, with a search for lower electronic states, 2 runs (108 to 114 atoms): 52 to 80 s each on 16 vCPUs (AMD EPYC, Intel Xeon).", "rev-vdW-DF2 force constants of an adsorbate by finite differences in our DFT code (114 atoms): 1,503 s on 16 vCPUs (Intel Xeon)."]}